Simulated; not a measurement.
{"formula": "SrScGa", "space_group": "P4/nmm", "property": "electric field gradients and quadrupole couplings", "method": {"name": "r²SCAN", "program": "dft", "known_error": "In our tests on 74 crystals, none a known magnet or with a U, 83 quadrupole couplings lay typically 10% from the measured ones, but small ones can be far off, and in four salts with nearly degenerate d orbitals Fe's Mössbauer splittings were mostly 1.6 to 3 times too large."}, "notes": ["The gradients are for atoms at rest. Vzz is the tensor's principal value of largest size. A coupling is the size of eQVzz/h, for the isotope's tabulated quadrupole moment Q (Stone, IAEA, INDC(NDS)-0833, 2021).", "The gradients are those of the magnetic state, whose order, uneven filling of the orbitals or slight distortion can give a site a gradient or an asymmetry that the structure's symmetry forbids. Where it makes a site's atoms differ, the largest is given. An NQR line leaves out the hyperfine field of that order, which would split it.", "The remaining notes are on the crystal's structure and ground state.", "r²SCAN can give a metal moments that are too large, or that the real one lacks, and can choose the wrong order."], "caution": "Some of these results are doubtful; see the notes after them.", "structure": {"origin_choice": 2, "cell": {"a": 3.695, "c": 12.321}, "sites": [["Sr", "2c", 0.25, 0.25, 0.1464], ["Sc", "2c", 0.25, 0.25, 0.423], ["Ga", "2c", 0.25, 0.25, 0.6748]], "relaxed_in": "r²SCAN", "starting_structure": "a calculated one from the Alexandria database"}, "values": {"sites": {"Sr": {"Vzz_1e21_V_per_m2": -4.55, "asymmetry": 0.0, "isotope": "87Sr", "quadrupole_coupling_size_MHz": 33.6, "highest_NQR_line_MHz": 5.6}, "Sc": {"Vzz_1e21_V_per_m2": 2.28, "asymmetry": 0.0, "isotope": "45Sc", "quadrupole_coupling_size_MHz": 12.1, "highest_NQR_line_MHz": 2.6}, "Ga": {"Vzz_1e21_V_per_m2": -4.57, "asymmetry": 0.0, "Vzz_axis": "along c (towards a neighbouring Sc)", "isotope": "69Ga", "quadrupole_coupling_size_MHz": 18.9, "highest_NQR_line_MHz": 9.46}}}, "ground_state": {"method": "r²SCAN", "program": "dft", "energy_above_hull_meV_per_atom": 84, "magnetic_order": "antiferromagnetic"}, "notes_on_the_results": {"notes": ["By Löwdin's projections, Ga's p orbital along the axis of Vzz holds 0.99 electrons, and the two across it 0.80 each on average. These counts move charge from anions to cations, so they compare only between sites with like neighbours, and to about 0.03 electron. In our tests an imbalance of under 0.2 electron followed the gradient poorly.", "At Sr and Sc, a coarser mesh of k-points may change the gradient by up to a quarter, or by 0.04 × 10²¹ V/m² where it is small.", "The remaining notes are on the crystal's structure and ground state.", "Another structure of this formula, one built by analogy with a form of SrScPt, in space group P4/nmm too but with its atoms arranged differently, lies 76 meV per atom below the crystal."]}, "run_times": {"this_property": ["r²SCAN single point with electric field gradients, 2 runs (12 atoms, spin-polarised): 50 s (256 k-points) and 51 s (576 k-points) on 16 vCPUs (Intel Xeon).", "r²SCAN single point (12 atoms, 256 k-points, spin-polarised): 38 s on 16 vCPUs (Intel Xeon).", "Together these used 37 vCPU-minutes."]}}